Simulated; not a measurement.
{"material": "A free film of non-polar orthorhombic (Pbcn) HfO2 with (111) faces, 5 layers of cations thick, at -3% biaxial strain, bare", "series": ["A free film of non-polar orthorhombic (Pbcn) HfO2 with (111) faces, 5 layers of cations thick, bare. What changes is the strain.", "A free film of HfO2 with faces that come from the fluorite cube's {111}, 5 layers of cations thick, at -3% biaxial strain, bare. What changes is the phase and its face.", "A free film of a compound in the phase non-polar orthorhombic (Pbcn) with (111) faces, 5 layers of cations thick, at -3% biaxial strain, bare. What changes is the compound."], "method": "Plane-wave PAW DFT in VASP 6.6.1, with static nuclei and a 600 eV cutoff, on a neutral periodic film of Hf20O40 with 14 Å of vacuum and a dipole correction. It was cut from the crystal's r²SCAN+rVV10 structure (indexed on a cell of 4.899, 5.708 and 5.204 Å at 90.0°, 90.0° and 90.0°), with a face of 6.933 × 7.297 Å at 116.5°. Energies are on a 1×2 k-mesh that is shifted off Γ. Levels are on a 2×2 one with Γ, which can miss a band's edge, and so are HSE06's energies, as differences from r²SCAN+rVV10's. One-shot HSE06 is HSE06's energy and levels on r²SCAN+rVV10's orbitals, without self-consistency. There is no vibrational energy, substrate or electrode. The learned potential PET-MAD, with an electrostatic term of ours, relaxed 262 arrangements of a face on 1 cut between the layers of cations, with the inside held, and then 23 whole films. It also relaxed 19 starts made from the forms that like films take at another thickness or strain, in a smaller cell or in a like compound. This film comes from such a start. With steps from PET-MAD, r²SCAN+rVV10 relaxed 6 structures, and this is the lowest that keeps the phase. The others ended -1.24, +1.26, -1.36, -1.36 and -1.37 eV from it. No larger cell was searched, and no other phase unless this film or a like one fell into it. Every atom was free, with no symmetry. The other functionals' values are single points on that structure and on its crystal's. Quantum ESPRESSO's are from its version 7.5, on PseudoDojo's norm-conserving files at 90 Ry. By our own marks, a film keeps its phase if at most a twentieth of its middle layers' bonds break, as few are new, and as vectors they lie within 0.35 Å of the crystal's on average. A bond that moves by over 1.2 Å counts as broken.", "known_errors": ["r²SCAN+rVV10's bare surface energies, as means over Wulff shapes, against 17 measured on oxides, nearly all by calorimetry on powders: 28% off on average (our mark is 25%), and 7 are too large in size; the changes between them are 79% off (mark 50%), and 37 of 49 go the right way. This missed our marks. The measurements disagree too: monoclinic ZrO2 has 3.45 J/m² by its heat of solution (Radha et al., 2009), and 1.93 by that of adsorbing water (Drazin and Castro, 2015).", "r²SCAN+rVV10's shifts of the outer atoms, against 18 from diffraction on TiO2, Al2O3, MgO and ZnO: 64% off on average (our mark is 40%), and 12 are too large in size; 16 of 18 have the right sign. This missed our marks.", "The crystals' ionisation energies in HSE06, one-shot or self-consistent, against 9 from photoemission on oxides and GaN: 7% off on average (our mark is 10%), and 3 are too large in size; the changes between them are 71% off (mark 50%), and 24 of 27 go the right way. This missed our marks.", "A search with twice the effort, from another seed, found a lower form, by over 0.02 J/m², in 0 of 40 bare films that keep their phase. The largest gain was 0.00 J/m², or 0% of their mean surface energy.", "The records give the forms so found, but a film with no such start may have missed as much.", "In PBEsol, Quantum ESPRESSO's energies for each area differ from VASP's by 1.1% on average, in 82 of our bare films.", "On average over the 348 of our bare HfO2 films that had both, one-shot HSE06 differs from self-consistent HSE06 by 0.3% in the energy for each area, +0.05 eV (+0.6%) in the ionisation energy and +0.13 eV (+2.5%) in the gap.", "Another code, our DFT code, with its own PAW files, puts the polar, antipolar and tetragonal crystals' r²SCAN+rVV10 energies over the monoclinic's within 2.1 meV per cation of VASP's, and within 3.5%."], "doubts": ["Some of these results are doubtful; see the notes after them."], "thickness_at_the_crystal's_density_nm": 1.55, "r²SCAN+rVV10_phase": "Of the 42 bonds that its middle has as cut, it has broken 0, and it has made 2 new. As vectors they lie 0.30 Å from the crystal's. The coordination there is 6.2. So it keeps its phase. It is only metastable, as another film that was found lies 1.37 eV a cell (68 meV per cation) lower in r²SCAN+rVV10, at the same lattice. Of the 42 bonds that that one's middle has as cut, it has broken 0, and it has made 4 new. As vectors they lie 0.33 Å from the crystal's. The coordination there is 6.4. So it has left its phase, as it was cut. Of the compound's crystals that we calculated, each turned and strained to fit, the nearest to its middle is tetragonal (P4₂/nmc), with the atoms a root-mean-square 0.21 Å off, and the next is cubic P-43m (the rhombohedral R3m phase before any strain), at 0.26 Å. That is no close fit.", "energies": {"about": "The film's energy over that of its crystal under the same strain, for the area of its two faces, so it's their mean.", "surface_energy_J_per_m2": {"r²SCAN+rVV10": 1.612, "r²SCAN": 1.415, "PBEsol": 1.248, "LDA": 1.445, "one-shot HSE06": 1.359, "PBEsol in Quantum ESPRESSO": 1.341, "spread_as_percent_of_the_main_value": 23}, "the_compound's_usual_phase": "monoclinic (P2₁/c)", "the_film's_energy_over_that_phase's_crystal_meV_per_cation": {"r²SCAN+rVV10": 639.9, "r²SCAN": 571.8, "PBEsol": 547.9, "LDA": 621.7, "one-shot HSE06": 528.9}, "its_own_crystal's_part_of_that_meV_per_cation": {"r²SCAN+rVV10": 184.6, "r²SCAN": 171.9, "PBEsol": 195.3, "LDA": 213.4, "one-shot HSE06": 145.0}}, "r²SCAN+rVV10_stress": {"about": "The film's stress beyond its crystal's, as the mean of its two faces. It's positive where a face would shrink, and x is along the cell's first axis.", "surface_stress_N_per_m": {"xx": 7.86, "yy": 8.98, "xy": -2.54}, "the_crystal's_own_GPa": {"xx": -10.53, "yy": -6.72, "xy": 2.67}}, "levels_eV": {"the_top's_vacuum_over_the_bottom's": {"r²SCAN+rVV10": 0.74, "r²SCAN": 0.75, "PBEsol": 0.67, "LDA": 0.67}, "about_the_edges": "Against the vacuum beside each face. The film's own edges are its last filled and first empty levels, wherever in the film they lie. The crystal's edges are those of the bulk, placed by the mean potential at the middle layers' cations, so they leave out surface states and confinement.", "the_film's_own_edges": {"r²SCAN+rVV10": {"top": {"ionisation_energy": 7.33, "electron_affinity": 3.17}, "bottom": {"ionisation_energy": 6.58, "electron_affinity": 2.42}, "gap": 4.16}, "one-shot HSE06": {"top": {"ionisation_energy": 8.07, "electron_affinity": 2.72}, "bottom": {"ionisation_energy": 7.33, "electron_affinity": 1.98}, "gap": 5.35}}, "the_crystal's_edges": {"r²SCAN+rVV10": {"top": {"ionisation_energy": 8.03, "electron_affinity": 2.61}, "bottom": {"ionisation_energy": 7.28, "electron_affinity": 1.87}, "gap": 5.42}, "one-shot HSE06": {"top": {"ionisation_energy": 8.77, "electron_affinity": 2.14}, "bottom": {"ionisation_energy": 8.03, "electron_affinity": 1.39}, "gap": 6.64}}}, "r²SCAN+rVV10_structure": {"about": "Coordinations are Hoppe's effective ones, with their weighted bond lengths. An anion's charge is Bader's, with its hydrogens'. A face's anions are those down to 1.2 Å under its outer layer of cations.", "space_group_within_0.05_A": "P1", "its_cut_leaves_two_like_faces": true, "the_crystal": {"coordination": 5.8, "bond_A": 2.067, "bader_charge_e": 2.66, "anions": ["8 O on 3 cations at 2.08 Å, -1.33 e"]}, "layers_of_cations_from_the_top": {"coordination": [5.2, 5.9, 6.2, 6.4, 5.4], "bond_A": [2.075, 2.09, 2.103, 2.113, 2.087], "bader_charge_e": [2.61, 2.66, 2.66, 2.66, 2.62]}, "spacings_between_them_A": [3.185, 3.032, 2.964, 2.922], "their_changes_from_the_crystal's_percent": [3.0, -1.9, -4.1, -5.5], "each_face's_anions_and_any_foreign_ones_inside": {"top": ["2 O on 2 cations at 2.00 Å, -1.27 e", "4 O on 3 cations at 2.10 Å, -1.31 e", "1 O on 4 cations at 2.25 Å, -1.39 e"], "bottom": ["2 O on 2 cations at 1.99 Å, -1.27 e", "4 O on 3 cations at 2.13 Å, -1.33 e", "2 O on 4 cations at 2.19 Å, -1.35 e"]}, "cell_A": [[6.933, 0.0, 0.0], [-3.258, 6.529, 0.0], [0.0, 0.0, 28.5]], "fractional_positions": {"O": "0.8168 0.7421 0.7541; 0.2275 0.0506 0.7410; 0.0419 0.4380 0.7343; 0.4114 0.8295 0.7128; 0.4568 0.4048 0.7074; 0.7927 0.0448 0.6800; 0.8951 0.6803 0.6702; 0.2625 0.0554 0.6559; 0.1226 0.3327 0.6368; 0.6630 0.2866 0.6321; 0.5722 0.6579 0.6247; 0.1467 0.7157 0.6010; 0.9590 0.9358 0.5861; 0.5335 0.9560 0.5697; 0.9439 0.3611 0.5609; 0.3843 0.3235 0.5592; 0.7729 0.6143 0.5282; 0.3111 0.5976 0.5154; 0.2349 0.9490 0.5137; 0.8179 0.0337 0.5021; 0.6274 0.2390 0.4853; 0.1769 0.2523 0.4658; 0.6106 0.6976 0.4540; 0.0220 0.6235 0.4509; 0.4299 0.9325 0.4223; 0.8899 0.2560 0.4130; 0.9664 0.9079 0.4098; 0.4844 0.3566 0.4071; 0.2894 0.5523 0.3792; 0.8331 0.5619 0.3600; 0.2743 0.0312 0.3513; 0.6691 0.9418 0.3457; 0.0634 0.2380 0.3233; 0.6240 0.2361 0.3073; 0.5538 0.5823 0.3060; 0.1523 0.6902 0.3050; 0.9390 0.8685 0.2672; 0.9363 0.3659 0.2504; 0.4921 0.9207 0.2492; 0.3065 0.2602 0.2459", "Hf": "0.0747 0.7295 0.7263; 0.1202 0.2359 0.7043; 0.6313 0.7134 0.6999; 0.5108 0.1429 0.6965; 0.8217 0.1132 0.6055; 0.8207 0.5860 0.6005; 0.2954 0.5443 0.5878; 0.2876 0.0337 0.5862; 0.4961 0.9056 0.4928; 0.4827 0.4201 0.4903; 0.9589 0.3578 0.4879; 0.9493 0.8509 0.4835; 0.1535 0.2200 0.3921; 0.1471 0.7405 0.3852; 0.6233 0.6815 0.3815; 0.6169 0.1809 0.3797; 0.8260 0.5510 0.2880; 0.2486 0.4646 0.2817; 0.7815 0.0563 0.2795; 0.2902 0.0149 0.2791"}}, "notes_on_the_results": {"doubts": ["Any faces with which it leaves its phase are passed over, so its faces needn't be those that it has at other thicknesses.", "It may be partway to the polar orthorhombic (Pca2₁) phase, whose crystal, turned and evenly strained, fits its middle better than its own does: the atoms are a root-mean-square 0.20 Å off, against 0.31.", "No barrier towards the lower film was calculated, so this one may only rest on a shoulder on the way there."]}, "run_times": ["a search of the faces with the learned potential PET-MAD, 2 runs (60 atoms): 200 to 448 s each on 16 vCPUs (AMD EPYC).", "relaxations with the learned potential PET-MAD, 3 runs (60 atoms): 37 to 92 s each on 8 vCPUs (AMD EPYC, Intel Xeon).", "a film's PBEsol single point in Quantum ESPRESSO (60 atoms): 839 s on 16 vCPUs (AMD EPYC).", "a crystal's PBEsol single point in Quantum ESPRESSO, 2 runs (12 atoms): 66 to 74 s each on 8 vCPUs (AMD EPYC)."]}